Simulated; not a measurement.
{"formula": "RbMgPO4·6H2O", "space_group": "Pmn2_1", "property": "effective masses", "method": {"name": "r²SCAN+rVV10 without spin–orbit coupling or phonons, as the bare bands' conductivity masses, averaged over each edge's carriers at 300 K", "program": "The DFT code and BoltzTraP2 26.3.1", "known_error": "We have no test on bands as narrow as its holes', whose masses depend strongly on the functional, and whose real carriers often hop as small polarons, while in our tests the electrons' masses of 12 semiconductors were 8% off HSE06's."}, "notes": ["The layers lie in the ac plane.", "A carrier's mass is the harmonic mean over directions.", "The distance to the next band is the least at one k-point, among the states within 0.1 eV of the edge.", "Values are capped at 50 mₑ. A heavier mass is only rough, and the interpolation's noise can make it far too light.", "Coordinates of k are in the reciprocal axes of the conventional cell.", "The remaining notes are on the crystal's structure and ground state.", "The gap in r²SCAN+rVV10 is typically 20 to 30% too narrow, by our tests."], "values": {"electron_mass_mₑ": 0.5, "electron_masses_by_direction_mₑ": {"along a": 0.49, "along c": 0.5, "along b": 0.51}, "electron_mass_within_layers_mₑ": 0.5, "electron_density_of_states_mass_mₑ": 0.5, "effective_density_of_conduction_states_at_300_K_per_cm3": 8.8e+18, "conduction_bottom_at": "Γ", "distance_to_the_next_conduction_band_eV": 1.13, "hole_mass_mₑ": 20, "hole_masses_by_direction_mₑ": {"along b": 9.0, "along c": 42, "along a": "over 50"}, "hole_mass_within_layers_mₑ": 47, "hole_density_of_states_mass_mₑ": 18, "effective_density_of_valence_states_at_300_K_per_cm3": 1.9e+21, "valence_top_at": "near k = (0.3, 0.5, 0.03)", "distance_to_the_next_valence_band_eV": 0.0}, "structure": {"cell": {"a": 6.735, "b": 6.105, "c": 11.235}, "sites": [["Rb", "2a", 0, 0.1615, 0.0104], ["Mg", "2a", 0, 0.1063, 0.3579], ["H", "2a", 0, 0.6543, 0.3903], ["H", "2a", 0, 0.7641, 0.5201], ["H", "4b", 0.1188, 0.4864, 0.2376], ["H", "4b", 0.2032, 0.2897, 0.5456], ["H", "4b", 0.1762, 0.6922, 0.925], ["H", "4b", 0.1737, 0.9015, 0.7117], ["H", "4b", 0.2523, 0.8524, 0.2247], ["P", "2a", 0, 0.5194, 0.7218], ["O", "2a", 0, 0.421, 0.2774], ["O", "2a", 0, 0.5451, 0.8576], ["O", "2a", 0, 0.7483, 0.6616], ["O", "2a", 0, 0.7939, 0.4325], ["O", "4b", 0.1882, 0.3965, 0.6805], ["O", "4b", 0.2144, 0.0062, 0.2409], ["O", "4b", 0.2258, 0.2153, 0.4682]], "relaxed_in": "r²SCAN+rVV10", "starting_structure": "a measured one from the Crystallography Open Database"}, "ground_state": {"method": "r²SCAN+rVV10", "program": "dft", "energy_above_hull_meV_per_atom": 0, "magnetic_order": "none"}, "notes_on_the_results": {"notes": ["Holes, whose edge lies at a point near k = (0.3, 0.5, 0.03): 9.02 mₑ along b, 41.5 along c and 55 along a, with a harmonic mean of 19.6. Within the layers the mass runs from 41.5 mₑ along c to 55 along a, with a harmonic mean of 47.3, or 45.4 with the heavier counted as 50. Their density-of-states mass, with all bands and valleys, is 17.9 mₑ. At the edge's own wavevector, the next band lies 0.02 eV lower. Among the states within 0.1 eV of the edge, that vertical distance falls to zero."]}, "run_times": {"this_property": ["r²SCAN+rVV10 single point with band energies, 6 runs (50 atoms, 24 k-points): from 8 s (bands at 1 k-point) to 1.7 min (bands at 320 k-points) on 16 vCPUs (AMD EPYC), summing to 5.4 min.", "BoltzTraP2, band interpolation and Boltzmann transport (50 atoms, 7 bands, 254 irreducible k-points): 3 s on 4 vCPUs (Intel Xeon).", "Together these used 87 vCPU-minutes."]}}